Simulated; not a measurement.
{"formula": "Fe2NiPtN", "space_group": "P4/mmm", "property": "magnetic ground state among collinear orders", "method": {"name": "r²SCAN", "program": "dft", "known_error": "On metals of V to Ni other than oxides and halides in our tests, it told rightly whether a magnet has a net moment or is an antiferromagnet in 82 of 96, made strong magnets' net moments 14% too large on average, and gave moments to 13 of 22 that have no magnetic order. Its competing phases and elements may have used any of our builds. Put on one zero, their energies agreed within 0.13 meV per atom in nine of ten, but about one magnetic run in fifty ended in another state."}, "notes": ["The moments are spins alone, and a site's is that within a sphere whose radius is about 0.4 of its atom's shortest bond.", "The values with spin–orbit coupling rest on a further run, with no atom moved and the spins started along c. All the others leave it out.", "Moments that are too large can reverse the polarisation's sign, as they do in iron.", "In our tests r²SCAN made most magnetic metals' net moments too large, a few by over half. A weak moment can be several times too large, and even a large one may not be real."], "caution": "Some of these results are doubtful; see the notes after them.", "structure": {"cell": {"a": 3.857, "c": 3.787}, "sites": [["Fe", "2e", 0, 0.5, 0.5], ["Ni", "1a", 0, 0, 0], ["Pt", "1c", 0.5, 0.5, 0], ["N", "1b", 0, 0, 0.5]], "relaxed_in": "r²SCAN", "starting_structure": "a calculated one from the Alexandria database"}, "values": {"magnetic_order": "ferromagnetic", "kind_of_order_is_decided_in_this_method": true, "net_moment_μB_per_formula_unit": 6.65, "magnetisation_T": 1.38, "site_moments_μB": {"Fe": 2.78, "Ni": 0.35, "Pt": 0.44, "N": 0.04}, "spin_polarisation_at_fermi_level_percent": -64, "with_spin_orbit": {"sizes_of_spin_moments_μB": {"Fe": 2.77, "Ni": 0.32, "Pt": 0.43}, "net_spin_moment_μB_per_formula_unit": 6.58}, "without_it_on_the_same_k_points": {"sizes_of_spin_moments_μB": {"Fe": 2.78, "Ni": 0.33, "Pt": 0.45}, "net_spin_moment_μB_per_formula_unit": 6.63}, "list_of_orders": [{"order": "parallel spins", "energy_meV_per_magnetic_atom": 0}, {"order": "spins opposed in none of the Fe–Fe pairs at 2.73 Å, half at 3.79 Å, none of the other Fe–Fe pairs at 3.86 Å and none of the bridged Fe–Fe pairs at 3.86 Å", "energy_meV_per_magnetic_atom": 37}, {"order": "spins opposed in none of the Fe–Fe pairs at 2.73 Å, all at 3.79 Å, none of the other Fe–Fe pairs at 3.86 Å and none of the bridged Fe–Fe pairs at 3.86 Å", "energy_meV_per_magnetic_atom": 69}, {"order": "spins opposed in half of the Fe–Fe pairs at 2.73 Å, none at 3.79 Å, all of the other Fe–Fe pairs at 3.86 Å and all of the bridged Fe–Fe pairs at 3.86 Å", "energy_meV_per_magnetic_atom": 91}]}, "ground_state": {"method": "r²SCAN", "program": "dft", "energy_above_hull_meV_per_atom": 7}, "notes_on_the_results": {"notes": ["By their coarse meshes of k-points, the list's energies can be several meV off.", "The polarisation is averaged over about 0.1 eV, and is negative since it favours the minority spin.", "The pairs that N bridges at over 140° are Ni–N–Ni at 3.79 Å (180°); and Fe–N–Fe at 3.86 Å (180°).", "This is the lowest state found from 11 collinear starts. The list's distances and energies, per Fe, are from rougher runs with fewer k-points, on the structure relaxed from parallel spins. With the two compared states relaxed and with the full k-points, the best other state of short period (spins opposed in none of the Fe–Fe pairs at 2.73 Å, all at 3.79 Å, none of other Fe–Fe at 3.86 Å and none of bridged Fe–Fe at 3.86 Å) lies 71 meV per Fe higher. An order that turns over less often, as with two layers up and two down, or unevenly, as with one spin in four, lies closer to parallel spins, at +36 meV per Fe with the full k-points, but isn't counted as the best other state. The list leaves out further states, from +103 up."]}}